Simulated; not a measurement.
{"formula": "ScSbTe3", "space_group": "Pnma", "property": "spin–orbit splittings at the band edges", "method": {"name": "r²SCAN with spin–orbit coupling", "program": "dft", "known_error": "In our tests on 11 semiconductors with no atom heavier than tellurium, r²SCAN's split-off energies were typically 5% under the measured ones (in Carrier and Wei, arXiv:cond-mat/0403409), while its gaps are usually too narrow, and its spin splittings have had only one test against measurement (Sakano et al., arXiv:1205.3005)."}, "notes": ["The bands, and so the gap, were made self-consistent with spin–orbit coupling, with no atom moved.", "The crystal has an inversion, which with time reversal keeps every level twofold, so no band's spins are split.", "Coordinates of k are in the reciprocal axes of the conventional cell.", "The remaining notes are on the crystal's structure and ground state.", "Without spin–orbit coupling, a narrow gap in r²SCAN+rVV10 of a compound of Sb, Te, Hg or Tl can be too wide as well as too narrow.", "With spin–orbit coupling a gap in r²SCAN+rVV10 is usually too narrow, so it needn't be nearer the real one than the gap without."], "caution": "The crystal's structure or ground state is in some doubt; see the notes after the results.", "values": {"r²SCAN_gap_without_the_coupling_eV": 0.88, "r²SCAN_gap_with_the_coupling_eV": 0.71, "valence_top_at": "near k = (0.38, 0, 0)", "conduction_bottom_at": "near k = (0.17, 0, 0)", "valence_spin_splitting_meV": 0, "valence_spin_splitting_coefficient_α_eV_Å": 0, "conduction_spin_splitting_meV": 0, "conduction_spin_splitting_coefficient_α_eV_Å": 0}, "structure": {"cell": {"a": 10.54, "b": 4.187, "c": 14.708}, "sites": [["Sc", "4c", 0.1518, 0.25, 0.0357], ["Sb", "4c", 0.047, 0.25, 0.6447], ["Te", "4c", 0.1666, 0.25, 0.4688], ["Te", "4c", 0.2885, 0.25, 0.2102], ["Te", "4c", 0.4944, 0.25, 0.6212]], "relaxed_in": "r²SCAN+rVV10", "starting_structure": "a calculated one from the Alexandria database"}, "ground_state": {"method": "r²SCAN+rVV10", "program": "dft", "energy_above_hull_meV_per_atom": 21, "magnetic_order": "none"}, "notes_on_the_results": {"notes": ["Without the coupling, neither edge is a threefold level that lies clear of the other bands, so no split-off energy is given.", "The remaining notes are on the crystal's structure and ground state.", "The ground state's band edges weren't searched for again with spin–orbit coupling, so its gap with that may be too wide."]}, "run_times": {"this_property": ["r²SCAN single point, 2 runs (20 atoms): 11 s (16 k-points) and 35 s (60 k-points) on 4 vCPUs.", "r²SCAN single point with band energies, 2 runs (20 atoms, 48 k-points): 9 s (bands at 12 k-points) and 27 s (bands at 75 k-points) on 16 vCPUs (AMD EPYC).", "r²SCAN+SOC single point with band energies (20 atoms, 32 k-points, with a search for the band edges over many further k-points): 40 s on 16 vCPUs (AMD EPYC).", "Together these used 23 vCPU-minutes."]}}